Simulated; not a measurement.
{"formula": "Rb2Ag2CaBr6", "space_group": "C2/m", "property": "spin–orbit splittings at the band edges", "method": {"name": "r²SCAN with spin–orbit coupling", "program": "dft", "known_error": "In our tests on 11 semiconductors with no atom heavier than tellurium, r²SCAN's split-off energies were typically 5% under the measured ones (in Carrier and Wei, arXiv:cond-mat/0403409), while its gaps are usually too narrow, and its spin splittings have had only one test against measurement (Sakano et al., arXiv:1205.3005)."}, "notes": ["The bands, and so the gap, were made self-consistent with spin–orbit coupling, with no atom moved.", "The crystal has an inversion, which with time reversal keeps every level twofold, so no band's spins are split.", "Coordinates of k are in the reciprocal axes of the conventional cell.", "The remaining notes are on the crystal's structure and ground state.", "r²SCAN+rVV10 puts Cu's and Ag's filled d levels too high, so such a compound's gap is typically 1 to 2 eV too narrow, and can close."], "values": {"r²SCAN_gap_without_the_coupling_eV": 3.04, "r²SCAN_gap_with_the_coupling_eV": 3.03, "valence_top_at": "zone-boundary point k = (0, 0, 0.5)", "conduction_bottom_at": "Γ", "valence_spin_splitting_meV": 0, "valence_spin_splitting_coefficient_α_eV_Å": 0, "conduction_spin_splitting_meV": 0, "conduction_spin_splitting_coefficient_α_eV_Å": 0}, "structure": {"cell": {"a": 14.554, "b": 7.717, "c": 7.579, "beta": 120}, "sites": [["Rb", "4i", 0.2458, 0, 0.6964], ["Ag", "4i", 0.4247, 0, 0.2917], ["Ca", "2a", 0, 0, 0], ["Br", "4i", 0.2218, 0, 0.1202], ["Br", "8j", 0.0577, 0.2526, 0.3148]], "relaxed_in": "r²SCAN+rVV10", "starting_structure": "a calculated one from the Alexandria database"}, "ground_state": {"method": "r²SCAN+rVV10", "program": "dft", "energy_above_hull_meV_per_atom": 68, "magnetic_order": "none"}, "notes_on_the_results": {"notes": ["Without the coupling, neither edge is a threefold level that lies clear of the other bands, so no split-off energy is given."]}, "run_times": {"this_property": ["r²SCAN single point, 2 runs (11 atoms): 14 s (3×3×3 k-mesh) and 17 s (120 k-points) on 4 vCPUs (Intel Xeon).", "r²SCAN single point with band energies (11 atoms, 3×3×3 k-mesh, bands at 66 k-points): 11 s on 16 vCPUs (Intel Xeon).", "r²SCAN single point with band energies (11 atoms, 3×3×3 k-mesh, bands at 21 k-points): 12 s on 4 vCPUs (Intel Xeon).", "r²SCAN+SOC single point with band energies (11 atoms, 3×3×3 k-mesh, with a search for the band edges over many further k-points): 12 s on 16 vCPUs (AMD EPYC).", "Together these used 9.0 vCPU-minutes."]}}